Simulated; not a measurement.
{"formula": "Cu8Au2Ge", "space_group": "C2/m", "property": "Bader charges", "method": {"name": "r²SCAN, with Bader's analysis of the density", "program": "our DFT code", "known_error": "In our tests on over 100 crystals, our DFT code's and VASP's mean charges of an element differed by 0.01 e in the median, and by about 0.3 e at most, in perchlorates, where our DFT code's match a calculation with all the electrons."}, "notes": ["A Bader charge is not an oxidation state: in a salt it's usually smaller, and in an alloy it also counts how the atoms share the space.", "Our own script averages the atoms' charges, and gives any maximum of the density on a bond between two like atoms of a non-metal or metalloid to those atoms.", "Electrons between the atoms, as in an electride, count as an atom's unless the density has a maximum there.", "The values leave out spin–orbit coupling."], "structure": {"cell": {"a": 12.915, "b": 5.24, "c": 4.531, "beta": 102.02}, "sites": [["Cu", "4g", 0, 0.2402, 0], ["Cu", "4i", 0.1664, 0, 0.2738], ["Cu", "8j", 0.1625, 0.2467, 0.7782], ["Au", "4i", 0.3381, 0, 0.7194], ["Ge", "2c", 0, 0, 0.5]], "relaxed_in": "r²SCAN", "starting_structure": "a calculated one from the Alexandria database"}, "values": {"mean_charges_e": {"Cu": 0.15, "Au": -0.58, "Ge": -0.03}, "mean_basin_volumes_Å3": {"Cu": 11.8, "Au": 19.3, "Ge": 16.7}}, "ground_state": {"method": "r²SCAN", "program": "our DFT code", "energy_above_hull_meV_per_atom": 75, "magnetic_order": "none"}, "run_times": {"this_property": ["Our DFT code, r²SCAN single point with Bader charges (11 atoms, 600 k-points): 25 s on 16 vCPUs (Intel Xeon)."]}}